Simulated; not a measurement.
{"series": "the step H in the O vacancy → the vacancy + H on a nearby anion, in a cell of charge +1, at the O vacancy of amorphous InGaZn₄O₇ in a stack of amorphous HfO₂ on amorphous InGaZn₄O₇, by its depth at interface 2, amorphous InGaZn₄O₇ over amorphous HfO₂", "what_changes": "its depth, and with it the local bonds and strain, which differ from site to site", "about": "These values are gathered from the members' own records, and the series may have further members that aren't given here. A pair of members is compared in the methods that have both. The methods disagree on it if two put it in opposite orders, each by more than any stated margin, and it's otherwise too close to tell if one is within that margin. Signs are counted likewise. A percentage is null where the mean size is within the margin. Agreement between methods doesn't show that they're right.", "quantities": [{"quantity": "the barrier from the start, in eV", "methods_and_checks": ["Plane-wave PAW DFT, with waves that fade out about a cutoff of 510 eV and end at 561, the one k-point (¼, ¼, ¼) and 0.01 eV of Gaussian smearing. A learned potential proposed each route, and r²SCAN and HSE06 each relaxed its ends and its elastic band, unless a member's note says otherwise. The other hybrids are single points on HSE06's path, and the other functionals on r²SCAN's. Each member has its own lowest route, so the partner atoms can differ, as well as what the series changes. A route has a start and an end. Each is this route's own local minimum, with the reactants or the products side by side, and their lowest form can lie well under it. Against 10 measured activation energies of H₂'s reaction with dangling bonds and of the H's loss, with zero-point terms, HSE06 was 0.35 eV off on average (16% of their size). That missed our marks, but beat predicting no change between like cases. The others' mean misses were: HISS 0.36 eV (17%), r²SCAN 0.39 eV (18%). At the Si and Ge of a channel, its barriers counted from H₂ in the gas were on average 0.33 eV too low (21%), and its energies to free an H atom 0.48 eV too high (18%). Some of the measured barriers count from H₂ dissolved in the oxide, which could move that first error by 0.1 eV (6%) either way. Those are all in Si, SiGe, SiC or SiO₂, and no other material's, passivant's or step's energy was checked."], "members": [{"member": "at a depth of 0.9 Å (O257, which was bonded to two Zn, one Hf and one In)", "note": "In r²SCAN the program warned that an end may lie above its minimum, which would make the barrier from it too low. The two paths differ in whether Zn45–O108, O108–Hf146 and Hf178–O237 change, so some of the functionals' spread may come from that.", "HSE06": 1.16, "HISS": 1.37, "r²SCAN": 1.11}, {"member": "at a depth of 2.0 Å (O249, which was bonded to two Zn, one Ga and one In)", "note": "In HSE06 and r²SCAN an atom over 5 Å away moves by over 0.4 Å between the ends, so the energies may include a change in the stack itself. The two paths differ in whether Zn45–O126 changes, so some of the functionals' spread may come from that.", "HSE06": 1.93, "HISS": 2.1, "r²SCAN": 1.83}, {"member": "at a depth of 2.9 Å (O193, which was bonded to three Zn and one Ga)", "note": "In HSE06 and r²SCAN the program warned that an end may lie above its minimum, which would make the barrier from it too low. In HSE06 and r²SCAN an atom over 5 Å away moves by over 0.4 Å between the ends, so the energies may include a change in the stack itself. In HSE06 the path passes a well of at least 0.26 eV, so it is more than one step, and only one of its tops was climbed. In r²SCAN the path passes a well of at least 0.21 eV, so it is more than one step, and only one of its tops was climbed. The two paths differ in whether Zn30–O263 and Hf183–O197 change, so some of the functionals' spread may come from that.", "HSE06": 1.05, "HISS": 1.3, "r²SCAN": 0.93}, {"member": "at a depth of 6.6 Å (O102, which was bonded to two Zn, one Ga and one In)", "note": "In HSE06 and r²SCAN the program warned that an end may lie above its minimum, which would make the barrier from it too low. In HSE06 and r²SCAN the path dips at least 0.06 eV under its start on that side of the top, so the barrier from that dip is higher. In r²SCAN another route's end, with the products placed otherwise, lies 0.31 eV under this one's, so the barrier from there is that much higher. The two paths differ in whether Zn59–O122 changes, so some of the functionals' spread may come from that.", "HSE06": 1.25, "HISS": 1.39, "r²SCAN": 1.27}], "agreement": {"margin": 0.05, "all methods": {"on_each_member's_sign": {"agree": 4, "disagree": 0}, "on_each_pair's_order": {"agree": 5, "disagree": 0, "too_close_to_tell": 1}}, "HISS against HSE06": {"on_each_member's_sign": {"agree": 4, "disagree": 0}, "on_each_pair's_order": {"agree": 5, "disagree": 0, "too_close_to_tell": 1}, "mean_difference": 0.193, "mean_absolute_difference_as_percent_of_the_mean_size": 14.3, "mean_absolute_difference_in_changes_between_members_as_percent_of_their_mean_size": 13.6}, "r²SCAN against HSE06": {"on_each_member's_sign": {"agree": 4, "disagree": 0}, "on_each_pair's_order": {"agree": 6, "disagree": 0}, "mean_difference": -0.0625, "mean_absolute_difference_as_percent_of_the_mean_size": 5.4, "mean_absolute_difference_in_changes_between_members_as_percent_of_their_mean_size": 17.2}}}, {"quantity": "the reverse barrier, in eV", "methods_and_checks": ["Plane-wave PAW DFT, with waves that fade out about a cutoff of 510 eV and end at 561, the one k-point (¼, ¼, ¼) and 0.01 eV of Gaussian smearing. A learned potential proposed each route, and r²SCAN and HSE06 each relaxed its ends and its elastic band, unless a member's note says otherwise. The other hybrids are single points on HSE06's path, and the other functionals on r²SCAN's. Each member has its own lowest route, so the partner atoms can differ, as well as what the series changes. A route has a start and an end. Each is this route's own local minimum, with the reactants or the products side by side, and their lowest form can lie well under it. Against 10 measured activation energies of H₂'s reaction with dangling bonds and of the H's loss, with zero-point terms, HSE06 was 0.35 eV off on average (16% of their size). That missed our marks, but beat predicting no change between like cases. The others' mean misses were: HISS 0.36 eV (17%), r²SCAN 0.39 eV (18%). At the Si and Ge of a channel, its barriers counted from H₂ in the gas were on average 0.33 eV too low (21%), and its energies to free an H atom 0.48 eV too high (18%). Some of the measured barriers count from H₂ dissolved in the oxide, which could move that first error by 0.1 eV (6%) either way. Those are all in Si, SiGe, SiC or SiO₂, and no other material's, passivant's or step's energy was checked."], "members": [{"member": "at a depth of 0.9 Å (O257, which was bonded to two Zn, one Hf and one In)", "note": "In r²SCAN the program warned that an end may lie above its minimum, which would make the barrier from it too low. The two paths differ in whether Zn45–O108, O108–Hf146 and Hf178–O237 change, so some of the functionals' spread may come from that.", "HSE06": 1.33, "HISS": 1.36, "r²SCAN": 1.2}, {"member": "at a depth of 2.0 Å (O249, which was bonded to two Zn, one Ga and one In)", "note": "In HSE06 and r²SCAN an atom over 5 Å away moves by over 0.4 Å between the ends, so the energies may include a change in the stack itself. The two paths differ in whether Zn45–O126 changes, so some of the functionals' spread may come from that.", "HSE06": 1.64, "HISS": 1.73, "r²SCAN": 1.5}, {"member": "at a depth of 2.9 Å (O193, which was bonded to three Zn and one Ga)", "note": "In HSE06 and r²SCAN the program warned that an end may lie above its minimum, which would make the barrier from it too low. In HSE06 and r²SCAN an atom over 5 Å away moves by over 0.4 Å between the ends, so the energies may include a change in the stack itself. In HSE06 the path passes a well of at least 0.26 eV, so it is more than one step, and only one of its tops was climbed. In r²SCAN the path passes a well of at least 0.21 eV, so it is more than one step, and only one of its tops was climbed. The two paths differ in whether Zn30–O263 and Hf183–O197 change, so some of the functionals' spread may come from that.", "HSE06": 0.76, "HISS": 0.78, "r²SCAN": 0.64}, {"member": "at a depth of 6.6 Å (O102, which was bonded to two Zn, one Ga and one In)", "note": "In HSE06 and r²SCAN the program warned that an end may lie above its minimum, which would make the barrier from it too low. In HSE06 and r²SCAN the path dips at least 0.06 eV under its start on that side of the top, so the barrier from that dip is higher. In r²SCAN another route's end, with the products placed otherwise, lies 0.31 eV under this one's, so the barrier from there is that much higher. The two paths differ in whether Zn59–O122 changes, so some of the functionals' spread may come from that.", "HSE06": 1.03, "HISS": 1.02, "r²SCAN": 0.91}], "agreement": {"margin": 0.05, "all methods": {"on_each_member's_sign": {"agree": 4, "disagree": 0}, "on_each_pair's_order": {"agree": 6, "disagree": 0}}, "HISS against HSE06": {"on_each_member's_sign": {"agree": 4, "disagree": 0}, "on_each_pair's_order": {"agree": 6, "disagree": 0}, "mean_difference": 0.0325, "mean_absolute_difference_as_percent_of_the_mean_size": 3.2, "mean_absolute_difference_in_changes_between_members_as_percent_of_their_mean_size": 10.5}, "r²SCAN against HSE06": {"on_each_member's_sign": {"agree": 4, "disagree": 0}, "on_each_pair's_order": {"agree": 6, "disagree": 0}, "mean_difference": -0.128, "mean_absolute_difference_as_percent_of_the_mean_size": 10.7, "mean_absolute_difference_in_changes_between_members_as_percent_of_their_mean_size": 2.4}}}, {"quantity": "the reaction energy, in eV", "methods_and_checks": ["Plane-wave PAW DFT, with waves that fade out about a cutoff of 510 eV and end at 561, the one k-point (¼, ¼, ¼) and 0.01 eV of Gaussian smearing. A learned potential proposed each route, and r²SCAN and HSE06 each relaxed its ends and its elastic band, unless a member's note says otherwise. The other hybrids are single points on HSE06's path, and the other functionals on r²SCAN's. Each member has its own lowest route, so the partner atoms can differ, as well as what the series changes. A route has a start and an end. Each is this route's own local minimum, with the reactants or the products side by side, and their lowest form can lie well under it. Against 10 measured activation energies of H₂'s reaction with dangling bonds and of the H's loss, with zero-point terms, HSE06 was 0.35 eV off on average (16% of their size). That missed our marks, but beat predicting no change between like cases. The others' mean misses were: HISS 0.36 eV (17%), r²SCAN 0.39 eV (18%). At the Si and Ge of a channel, its barriers counted from H₂ in the gas were on average 0.33 eV too low (21%), and its energies to free an H atom 0.48 eV too high (18%). Some of the measured barriers count from H₂ dissolved in the oxide, which could move that first error by 0.1 eV (6%) either way. Those are all in Si, SiGe, SiC or SiO₂, and no other material's, passivant's or step's energy was checked."], "members": [{"member": "at a depth of 0.9 Å (O257, which was bonded to two Zn, one Hf and one In)", "note": "In r²SCAN the program warned that an end may lie above its minimum, which would make the barrier from it too low. The two paths differ in whether Zn45–O108, O108–Hf146 and Hf178–O237 change, so some of the functionals' spread may come from that.", "HSE06": -0.17, "HISS": 0.01, "r²SCAN": -0.1}, {"member": "at a depth of 2.0 Å (O249, which was bonded to two Zn, one Ga and one In)", "note": "In HSE06 and r²SCAN an atom over 5 Å away moves by over 0.4 Å between the ends, so the energies may include a change in the stack itself. The two paths differ in whether Zn45–O126 changes, so some of the functionals' spread may come from that.", "HSE06": 0.28, "HISS": 0.37, "r²SCAN": 0.33}, {"member": "at a depth of 2.9 Å (O193, which was bonded to three Zn and one Ga)", "note": "In HSE06 and r²SCAN the program warned that an end may lie above its minimum, which would make the barrier from it too low. In HSE06 and r²SCAN an atom over 5 Å away moves by over 0.4 Å between the ends, so the energies may include a change in the stack itself. In HSE06 the path passes a well of at least 0.26 eV, so it is more than one step, and only one of its tops was climbed. In r²SCAN the path passes a well of at least 0.21 eV, so it is more than one step, and only one of its tops was climbed. The two paths differ in whether Zn30–O263 and Hf183–O197 change, so some of the functionals' spread may come from that.", "HSE06": 0.28, "HISS": 0.52, "r²SCAN": 0.28}, {"member": "at a depth of 6.6 Å (O102, which was bonded to two Zn, one Ga and one In)", "note": "In HSE06 and r²SCAN the program warned that an end may lie above its minimum, which would make the barrier from it too low. In HSE06 and r²SCAN the path dips at least 0.06 eV under its start on that side of the top, so the barrier from that dip is higher. In r²SCAN another route's end, with the products placed otherwise, lies 0.31 eV under this one's, so the barrier from there is that much higher. The two paths differ in whether Zn59–O122 changes, so some of the functionals' spread may come from that.", "HSE06": 0.22, "HISS": 0.37, "r²SCAN": 0.36}], "agreement": {"margin": 0.05, "all methods": {"on_each_member's_sign": {"agree": 3, "disagree": 0, "too_close_to_tell": 1}, "on_each_pair's_order": {"agree": 3, "disagree": 1, "too_close_to_tell": 2}}, "HISS against HSE06": {"on_each_member's_sign": {"agree": 3, "disagree": 0, "too_close_to_tell": 1}, "on_each_pair's_order": {"agree": 4, "disagree": 0, "too_close_to_tell": 2}, "mean_difference": 0.165, "mean_absolute_difference_as_percent_of_the_mean_size": 69.5, "mean_absolute_difference_in_changes_between_members_as_percent_of_their_mean_size": 34.0}, "r²SCAN against HSE06": {"on_each_member's_sign": {"agree": 4, "disagree": 0}, "on_each_pair's_order": {"agree": 3, "disagree": 1, "too_close_to_tell": 2}, "mean_difference": 0.065, "mean_absolute_difference_as_percent_of_the_mean_size": 27.4, "mean_absolute_difference_in_changes_between_members_as_percent_of_their_mean_size": 31.2}}}]}